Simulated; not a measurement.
{"formula": "MnGa2I4Br4", "space_group": "C2/m", "property": "magnetic ground state among collinear orders", "method": {"name": "r²SCAN+U+rVV10 (U = 1.7 eV on Mn)", "program": "dft", "known_error": "On oxides and halides with a U in our tests, it told rightly whether a magnet has a net moment or is an antiferromagnet in 158 of 184, missed measured ordered moments by 0.3 μB on average, and gave an order to 10 of 11 that really have none. Its competing phases and elements may have used any of our builds. Put on one zero, their energies agreed within 0.13 meV per atom in nine of ten, but about one magnetic run in fifty ended in another state."}, "notes": ["The moments are spins alone, and a site's is that within a sphere whose radius is about 0.4 of its atom's shortest bond.", "The values with spin–orbit coupling rest on a further run, with no atom moved and the spins started along c. All the others leave it out.", "In our tests on five chlorides and bromides, the gap in r²SCAN with a U was up to 1.5 eV too narrow.", "With spin–orbit coupling a gap in r²SCAN+U+rVV10 is usually too narrow, so it needn't be nearer the real one than the gap without."], "caution": "Some of these results are doubtful; see the notes after them.", "structure": {"cell": {"a": 13.245, "b": 8.937, "c": 6.618, "beta": 91.52}, "sites": [["Mn", "2a", 0, 0, 0], ["Ga", "4i", 0.1847, 0, 0.6311], ["I", "4i", 0.1881, 0, 0.2461], ["I", "4i", 0.3651, 0, 0.7537], ["Br", "8j", 0.0869, 0.2025, 0.7581]], "relaxed_in": "r²SCAN+U+rVV10 (U = 1.7 eV on Mn)", "starting_structure": "a calculated one from the Open Quantum Materials Database"}, "values": {"magnetic_order": "antiferromagnetic", "kind_of_order_is_decided_in_this_method": true, "net_moment_μB_per_formula_unit": 0.0, "site_moments_μB": {"Mn": [4.55, -4.55]}, "with_spin_orbit": {"sizes_of_spin_moments_μB": {"Mn": 4.55}}, "without_it_on_the_same_k_points": {"sizes_of_spin_moments_μB": {"Mn": 4.55}}, "list_of_orders": [{"order": "the ground state's order (spins opposed in all of the Mn–Mn pairs at 6.62 Å and all at 7.99 Å)", "energy_meV_per_magnetic_atom": -0.6}, {"order": "spins opposed in all of the Mn–Mn pairs at 6.62 Å and half at 7.99 Å", "energy_meV_per_magnetic_atom": -0.4}, {"order": "spins opposed in none of the Mn–Mn pairs at 6.62 Å and all at 7.99 Å", "energy_meV_per_magnetic_atom": -0.4}, {"order": "spins opposed in all of the Mn–Mn pairs at 6.62 Å and none at 7.99 Å", "energy_meV_per_magnetic_atom": -0.2}, {"order": "parallel spins", "energy_meV_per_magnetic_atom": 0}]}, "ground_state": {"method": "r²SCAN+U+rVV10", "program": "dft", "energy_above_hull_meV_per_atom": 13}, "notes_on_the_results": {"notes": ["By their coarse meshes of k-points, the list's energies can be several meV off.", "The lowest orders that were compared lie within 1 meV per magnetic atom of each other, so in this method the crystal would order only below about 10 K, if at all, unless other pairs of spins couple more strongly.", "Spins are opposed in all of the Mn–Mn pairs at 6.62 Å and in all at 7.99 Å. With its spins parallel, the net moment is 5.00 μB per formula unit, which counts the spin outside the spheres too.", "This is the lowest state found from ten collinear starts. The list's distances and energies, per Mn, are from rougher runs with fewer k-points, on the structure relaxed from parallel spins. With the full k-points, and relaxed only where that promised a gain, this state lies 0.6 meV per Mn below parallel spins. Relaxing this order promised next to no gain, so its structure is the one to which the parallel start relaxed. The list leaves out further states, from −0.2 up.", "The ground state's band edges weren't searched for again with spin–orbit coupling, so its gap with that may be too wide."]}}